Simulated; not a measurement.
{"series": "the step X–H + H in a bond of the channel → bare X + H₂, in a cell of charge +1 (X is the site's own atom), at the dangling bonds in a stack of HfO₂ on GaAs(110)", "what_changes": "the site", "about": "These values are gathered from the members' own records, and the series may have further members that aren't given here. A pair of members is compared in the methods that have both. The methods disagree on it if two put it in opposite orders, each by more than any stated margin, and it's otherwise too close to tell if one is within that margin. Signs are counted likewise. A percentage is null where the mean size is within the margin. Agreement between methods doesn't show that they're right.", "quantities": [{"quantity": "the barrier from the start, in eV", "methods_and_checks": ["Plane-wave PAW DFT, with waves that fade out about a cutoff of 510 eV and end at 561, the one k-point (¼, ¼, ¼) and 0.01 eV of Gaussian smearing. A learned potential proposed each route, and r²SCAN and HSE06 each relaxed its ends and its elastic band, unless a member's note says otherwise. The other hybrids are single points on HSE06's path, and the other functionals on r²SCAN's. Each member has its own lowest route, so the partner atoms can differ, as well as what the series changes. A route has a start and an end. Each is this route's own local minimum, with the reactants or the products side by side, and their lowest form can lie well under it. A site alone was relaxed once from the clean stack's structure, with no search for lower forms. Against 10 measured activation energies of H₂'s reaction with dangling bonds and of the H's loss, with zero-point terms, HSE06 was 0.35 eV off on average (16% of their size). That missed our marks, but beat predicting no change between like cases. The others' mean misses were: HISS 0.36 eV (17%), r²SCAN 0.39 eV (18%). At the Si and Ge of a channel, its barriers counted from H₂ in the gas were on average 0.33 eV too low (21%), and its energies to free an H atom 0.48 eV too high (18%). Some of the measured barriers count from H₂ dissolved in the oxide, which could move that first error by 0.1 eV (6%) either way. Those are all in Si, SiGe, SiC or SiO₂, and no other material's, passivant's or step's energy was checked. For HfO₂ on GaAs(110), the HSE06 barrier for holes from GaAs into amorphous HfO₂, as a mean over its interfaces, is 0.92 eV (38%) over the median of 3 laboratories' measurements, which span 0.8 eV. For HfO₂ on GaAs(110), the HSE06 barrier for electrons from the valence edge of GaAs into amorphous HfO₂, as a mean over its interfaces, is 1.04 eV (32%) under one laboratory's measurement. On HfO₂ on GaAs(110): Its faces' As was allowed to bond to the film's metal but not to O, which sets a large dipole. One As atom there is threefold. In HSE06 the film's bands, and probably its defects' levels with them, lie 1.1 eV lower against the channel than on a cation-terminated (001) face, and the barrier for electrons is 1.0 eV in place of 2.1."], "members": [{"member": "a dangling bond on As, backed by three Ga, at H101, 1.3 Å into the GaAs from interface 1, the upper (110) face of GaAs under HfO₂", "note": "In HSE06 As93 doesn't end bare, but bonded to Hf131 too. In HSE06 and r²SCAN H219 starts on As95 alone, and not midway in a bond. In r²SCAN another route's end, with the products placed otherwise, lies 0.18 eV under this one's, so the barrier from there is that much higher.", "HSE06": 1.95, "HISS": 2.31, "r²SCAN": 1.68}, {"member": "a dangling bond on As, backed by three Ga, at H110, 1.2 Å into the GaAs from interface 2, the lower (110) face of GaAs under HfO₂", "note": "In HSE06 and r²SCAN H219 starts on As9 alone, and not midway in a bond. In HSE06 the end reacted as it relaxed, so it was relaxed again with As12–H218, As9–H219 and Ga10–H219 held apart, at about a learned potential's distance. It is no minimum, and energies that count from it depend on that distance. In HSE06 and r²SCAN the end's H₂ is stretched, so it is bound to the site and not free. In HSE06 the program warned that the band's barrier is doubtful. In HSE06 no point of the path is higher than its end, which stands for the top. In r²SCAN the end lies under 0.03 eV below the top, and so is hardly a minimum. In r²SCAN another route's end, with the products placed otherwise, lies 0.16 eV under this one's, so the barrier from there is that much higher.", "HSE06": 1.98, "HISS": 2.26, "r²SCAN": 1.67}, {"member": "a dangling bond on Ga, backed by three As, at H103, 1.0 Å into the GaAs from interface 1, the upper (110) face of GaAs under HfO₂", "note": "In HSE06 and r²SCAN H219 starts on As95 alone, and not midway in a bond.", "HSE06": 0.56, "HISS": 0.74, "r²SCAN": 0.49}, {"member": "a dangling bond on Ga, backed by three As, at H104, 1.0 Å into the GaAs from interface 2, the lower (110) face of GaAs under HfO₂", "note": "In HSE06 and r²SCAN H219 starts on As9 alone, and not midway in a bond.", "HSE06": 1.08, "HISS": 1.31, "r²SCAN": 0.99}], "agreement": {"margin": 0.05, "all methods": {"on_each_member's_sign": {"agree": 4, "disagree": 0}, "on_each_pair's_order": {"agree": 5, "disagree": 0, "too_close_to_tell": 1}}, "HISS against HSE06": {"on_each_member's_sign": {"agree": 4, "disagree": 0}, "on_each_pair's_order": {"agree": 5, "disagree": 0, "too_close_to_tell": 1}, "mean_difference": 0.262, "mean_absolute_difference_as_percent_of_the_mean_size": 18.9, "mean_absolute_difference_in_changes_between_members_as_percent_of_their_mean_size": 11.5}, "r²SCAN against HSE06": {"on_each_member's_sign": {"agree": 4, "disagree": 0}, "on_each_pair's_order": {"agree": 5, "disagree": 0, "too_close_to_tell": 1}, "mean_difference": -0.185, "mean_absolute_difference_as_percent_of_the_mean_size": 13.3, "mean_absolute_difference_in_changes_between_members_as_percent_of_their_mean_size": 17.5}}}, {"quantity": "the reverse barrier, in eV", "methods_and_checks": ["Plane-wave PAW DFT, with waves that fade out about a cutoff of 510 eV and end at 561, the one k-point (¼, ¼, ¼) and 0.01 eV of Gaussian smearing. A learned potential proposed each route, and r²SCAN and HSE06 each relaxed its ends and its elastic band, unless a member's note says otherwise. The other hybrids are single points on HSE06's path, and the other functionals on r²SCAN's. Each member has its own lowest route, so the partner atoms can differ, as well as what the series changes. A route has a start and an end. Each is this route's own local minimum, with the reactants or the products side by side, and their lowest form can lie well under it. A site alone was relaxed once from the clean stack's structure, with no search for lower forms. Against 10 measured activation energies of H₂'s reaction with dangling bonds and of the H's loss, with zero-point terms, HSE06 was 0.35 eV off on average (16% of their size). That missed our marks, but beat predicting no change between like cases. The others' mean misses were: HISS 0.36 eV (17%), r²SCAN 0.39 eV (18%). At the Si and Ge of a channel, its barriers counted from H₂ in the gas were on average 0.33 eV too low (21%), and its energies to free an H atom 0.48 eV too high (18%). Some of the measured barriers count from H₂ dissolved in the oxide, which could move that first error by 0.1 eV (6%) either way. Those are all in Si, SiGe, SiC or SiO₂, and no other material's, passivant's or step's energy was checked. For HfO₂ on GaAs(110), the HSE06 barrier for holes from GaAs into amorphous HfO₂, as a mean over its interfaces, is 0.92 eV (38%) over the median of 3 laboratories' measurements, which span 0.8 eV. For HfO₂ on GaAs(110), the HSE06 barrier for electrons from the valence edge of GaAs into amorphous HfO₂, as a mean over its interfaces, is 1.04 eV (32%) under one laboratory's measurement. On HfO₂ on GaAs(110): Its faces' As was allowed to bond to the film's metal but not to O, which sets a large dipole. One As atom there is threefold. In HSE06 the film's bands, and probably its defects' levels with them, lie 1.1 eV lower against the channel than on a cation-terminated (001) face, and the barrier for electrons is 1.0 eV in place of 2.1."], "members": [{"member": "a dangling bond on As, backed by three Ga, at H110, 1.2 Å into the GaAs from interface 2, the lower (110) face of GaAs under HfO₂", "note": "In HSE06 and r²SCAN H219 starts on As9 alone, and not midway in a bond. In HSE06 the end reacted as it relaxed, so it was relaxed again with As12–H218, As9–H219 and Ga10–H219 held apart, at about a learned potential's distance. It is no minimum, and energies that count from it depend on that distance. In HSE06 and r²SCAN the end's H₂ is stretched, so it is bound to the site and not free. In HSE06 the program warned that the band's barrier is doubtful. In HSE06 no point of the path is higher than its end, which stands for the top. In r²SCAN the end lies under 0.03 eV below the top, and so is hardly a minimum. In r²SCAN another route's end, with the products placed otherwise, lies 0.16 eV under this one's, so the barrier from there is that much higher.", "HSE06": 0.0, "HISS": 0.0, "r²SCAN": 0.05}, {"member": "a dangling bond on Ga, backed by three As, at H103, 1.0 Å into the GaAs from interface 1, the upper (110) face of GaAs under HfO₂", "note": "In HSE06 and r²SCAN H219 starts on As95 alone, and not midway in a bond.", "HSE06": 0.78, "HISS": 0.91, "r²SCAN": 0.7}, {"member": "a dangling bond on Ga, backed by three As, at H104, 1.0 Å into the GaAs from interface 2, the lower (110) face of GaAs under HfO₂", "note": "In HSE06 and r²SCAN H219 starts on As9 alone, and not midway in a bond.", "HSE06": 0.73, "HISS": 0.84, "r²SCAN": 0.66}], "agreement": {"margin": 0.05, "all methods": {"on_each_member's_sign": {"agree": 2, "disagree": 0, "too_close_to_tell": 1}, "on_each_pair's_order": {"agree": 2, "disagree": 0, "too_close_to_tell": 1}}, "HISS against HSE06": {"on_each_member's_sign": {"agree": 2, "disagree": 0, "too_close_to_tell": 1}, "on_each_pair's_order": {"agree": 2, "disagree": 0, "too_close_to_tell": 1}, "mean_difference": 0.08, "mean_absolute_difference_as_percent_of_the_mean_size": 15.9, "mean_absolute_difference_in_changes_between_members_as_percent_of_their_mean_size": 16.7}, "r²SCAN against HSE06": {"on_each_member's_sign": {"agree": 2, "disagree": 0, "too_close_to_tell": 1}, "on_each_pair's_order": {"agree": 2, "disagree": 0, "too_close_to_tell": 1}, "mean_difference": -0.0333, "mean_absolute_difference_as_percent_of_the_mean_size": 13.2, "mean_absolute_difference_in_changes_between_members_as_percent_of_their_mean_size": 16.7}}}, {"quantity": "the reaction energy, in eV", "methods_and_checks": ["Plane-wave PAW DFT, with waves that fade out about a cutoff of 510 eV and end at 561, the one k-point (¼, ¼, ¼) and 0.01 eV of Gaussian smearing. A learned potential proposed each route, and r²SCAN and HSE06 each relaxed its ends and its elastic band, unless a member's note says otherwise. The other hybrids are single points on HSE06's path, and the other functionals on r²SCAN's. Each member has its own lowest route, so the partner atoms can differ, as well as what the series changes. A route has a start and an end. Each is this route's own local minimum, with the reactants or the products side by side, and their lowest form can lie well under it. A site alone was relaxed once from the clean stack's structure, with no search for lower forms. Against 10 measured activation energies of H₂'s reaction with dangling bonds and of the H's loss, with zero-point terms, HSE06 was 0.35 eV off on average (16% of their size). That missed our marks, but beat predicting no change between like cases. The others' mean misses were: HISS 0.36 eV (17%), r²SCAN 0.39 eV (18%). At the Si and Ge of a channel, its barriers counted from H₂ in the gas were on average 0.33 eV too low (21%), and its energies to free an H atom 0.48 eV too high (18%). Some of the measured barriers count from H₂ dissolved in the oxide, which could move that first error by 0.1 eV (6%) either way. Those are all in Si, SiGe, SiC or SiO₂, and no other material's, passivant's or step's energy was checked. For HfO₂ on GaAs(110), the HSE06 barrier for holes from GaAs into amorphous HfO₂, as a mean over its interfaces, is 0.92 eV (38%) over the median of 3 laboratories' measurements, which span 0.8 eV. For HfO₂ on GaAs(110), the HSE06 barrier for electrons from the valence edge of GaAs into amorphous HfO₂, as a mean over its interfaces, is 1.04 eV (32%) under one laboratory's measurement. On HfO₂ on GaAs(110): Its faces' As was allowed to bond to the film's metal but not to O, which sets a large dipole. One As atom there is threefold. In HSE06 the film's bands, and probably its defects' levels with them, lie 1.1 eV lower against the channel than on a cation-terminated (001) face, and the barrier for electrons is 1.0 eV in place of 2.1."], "members": [{"member": "a dangling bond on As, backed by three Ga, at H110, 1.2 Å into the GaAs from interface 2, the lower (110) face of GaAs under HfO₂", "note": "In HSE06 and r²SCAN H219 starts on As9 alone, and not midway in a bond. In HSE06 the end reacted as it relaxed, so it was relaxed again with As12–H218, As9–H219 and Ga10–H219 held apart, at about a learned potential's distance. It is no minimum, and energies that count from it depend on that distance. In HSE06 and r²SCAN the end's H₂ is stretched, so it is bound to the site and not free. In HSE06 the program warned that the band's barrier is doubtful. In HSE06 no point of the path is higher than its end, which stands for the top. In r²SCAN the end lies under 0.03 eV below the top, and so is hardly a minimum. In r²SCAN another route's end, with the products placed otherwise, lies 0.16 eV under this one's, so the barrier from there is that much higher.", "HSE06": 1.98, "HISS": 2.26, "r²SCAN": 1.62}, {"member": "a dangling bond on Ga, backed by three As, at H103, 1.0 Å into the GaAs from interface 1, the upper (110) face of GaAs under HfO₂", "note": "In HSE06 and r²SCAN H219 starts on As95 alone, and not midway in a bond.", "HSE06": -0.22, "HISS": -0.17, "r²SCAN": -0.2}, {"member": "a dangling bond on Ga, backed by three As, at H104, 1.0 Å into the GaAs from interface 2, the lower (110) face of GaAs under HfO₂", "note": "In HSE06 and r²SCAN H219 starts on As9 alone, and not midway in a bond.", "HSE06": 0.35, "HISS": 0.47, "r²SCAN": 0.33}], "agreement": {"margin": 0.05, "all methods": {"on_each_member's_sign": {"agree": 3, "disagree": 0}, "on_each_pair's_order": {"agree": 3, "disagree": 0}}, "HISS against HSE06": {"on_each_member's_sign": {"agree": 3, "disagree": 0}, "on_each_pair's_order": {"agree": 3, "disagree": 0}, "mean_difference": 0.15, "mean_absolute_difference_as_percent_of_the_mean_size": 17.6, "mean_absolute_difference_in_changes_between_members_as_percent_of_their_mean_size": 10.5}, "r²SCAN against HSE06": {"on_each_member's_sign": {"agree": 3, "disagree": 0}, "on_each_pair's_order": {"agree": 3, "disagree": 0}, "mean_difference": -0.12, "mean_absolute_difference_as_percent_of_the_mean_size": 15.7, "mean_absolute_difference_in_changes_between_members_as_percent_of_their_mean_size": 17.3}}}]}